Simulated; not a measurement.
{"formula": "VSb3(PO4)4", "space_group": "Pm", "property": "band gap", "method": {"name": "HSE06, without phonons or spin–orbit coupling, but for the values that name the coupling", "program": "dft", "known_error": "In our tests on seven magnetic oxides of Ti or V, HSE06's gap was 0.9 to 2.2 eV wider than the measured one."}, "notes": ["The least direct gap is taken within one spin.", "HSE06's band edges were sought on its k-mesh, at points where the ground state's bands lie at or near their edges, and where its own levels pointed to a narrower gap. So a place that symmetry doesn't fix is usually taken from those bands, and is only rough.", "Excitations within a partly filled d shell can absorb light far below this gap.", "That is with the moments along c, and is only an estimate, since a magnet's band edges may be other states in the two methods.", "Coordinates of k are in the reciprocal axes of the conventional cell.", "The remaining notes are on the crystal's structure and ground state.", "r²SCAN+U can choose the wrong magnetic order, or give one to a crystal that really has none."], "caution": "The crystal's structure or ground state is in some doubt; see the notes after the results.", "values": {"band_gap_eV": 2.6, "gap_type": "indirect", "valence_top_at": "zone-boundary point k = (0.5, 0.5, −0.5)", "conduction_bottom_at": "zone-boundary point k = (0, 0.5, 0.5)", "least_direct_gap_eV": 2.67, "least_direct_gap_at": "near k = (0.39, 0.5, 0.39)", "band_gap_with_spin_orbit_eV": 2.59, "sizes_of_the_largest_moments_within_atomic_spheres_μB": {"V": 1.5}}, "structure": {"cell": {"a": 4.961, "b": 6.55, "c": 9.985, "beta": 97.23}, "sites": [["V", "1a", 0.1024, 0, -0.009], ["Sb", "1a", 0.1972, 0, 0.4343], ["Sb", "1b", 0.6884, 0.5, 0.0966], ["Sb", "1b", 0.7885, 0.5, 0.5818], ["P", "1a", 0.711, 0, 0.1677], ["P", "1a", 0.7932, 0, 0.6722], ["P", "1b", 0.1305, 0.5, 0.8889], ["P", "1b", 0.1887, 0.5, 0.3622], ["O", "1a", 0.067, 0, 0.6106], ["O", "1a", 0.4039, 0, 0.1451], ["O", "1a", 0.8074, 0, 0.3192], ["O", "1a", 0.8794, 0, 0.8243], ["O", "1b", 0.1205, 0.5, 0.7338], ["O", "1b", 0.0698, 0.5, 0.2139], ["O", "1b", 0.494, 0.5, 0.3702], ["O", "1b", 0.8269, 0.5, 0.9183], ["O", "2c", 0.0762, 0.3197, 0.4422], ["O", "2c", 0.2699, 0.3046, 0.9494], ["O", "2c", 0.6273, 0.1888, 0.6245], ["O", "2c", 0.841, 0.1775, 0.0939]], "relaxed_in": "r²SCAN+U (U = 1 eV on V)", "starting_structure": "a calculated one from the Materials Project"}, "ground_state": {"method": "r²SCAN+U", "program": "dft", "energy_above_hull_meV_per_atom": 88, "band_gap_eV": 1.39, "band_gap_with_spin_orbit_eV": 1.38, "magnetic_order": "ferromagnetic", "kind_of_order_is_decided_in_this_method": false}, "notes_on_the_results": {"notes": ["Both edges belong to the majority spin.", "The gap with spin–orbit coupling is HSE06's, less the 0.01 eV that the coupling takes from the gap in r²SCAN+U on this structure.", "The remaining notes are on the crystal's structure and ground state.", "The crystal's relaxation moved far from the starting structure.", "The magnetic order is undecided, since the lowest states are too close to rank with confidence."]}, "run_times": {"this_property": ["HSE06 single point with band energies (24 atoms, 30 k-points, bands at 9 k-points, spin-polarised): 70 s on 16 vCPUs (AMD EPYC)."]}}